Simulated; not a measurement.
{"material": "amorphous Al₂O₃", "defect": "Na in place of Al", "method": "These results are calculated by density functional theory, in the hybrid HSE06 unless a key names another functional. The film is modelled by 6 periodic cells, with no surface, which were chosen from 8 for a low energy and a wide gap. First the learned potential PET-MAD-S 1.6 quenched them from the melt at about 60 K/ps, with springs to keep hot anions from pairing. r²SCAN then aged each by keeping whichever of over 100 local disturbances lowered it, and r²SCAN+rVV10 relaxed it to zero stress. Plain r²SCAN then relaxed its atoms once more. Each site is a random Al atom of a cell. The film only relaxes about the defect, and isn't melted or annealed with it, so an impurity that was there during growth may be bonded otherwise. Our plane-wave PAW DFT code relaxed each charge at fixed volume and spin, first in r²SCAN (500 eV) from distorted starts and from the neighbouring charges' structures, and then in HSE06 (450 eV) from the best of those, at the k-point (¼, ¼, ¼), with Γ too for the band edges. Spin–orbit coupling and zero-point motion are left out. Charged cells have Kumagai and Oba's correction, and vertical levels that of Gake et al., both in our own code, with the film's dielectric constants from perturbation theory in r²SCAN, at Γ in one to three of its cells.", "known_error": "In our tests, mostly on vacancies, H and main-group guests in oxides and nitrides, a site's thermodynamic level in HSE06 moved by 0.05 eV in VASP at the same structures (root mean square), by 0.2 in a cell four times as large, and by 0.2 with 60% more starts, which moved a mean of six sites by 0.1. Most hardly moved, and a few by 1 eV or more. Those starts moved HSE06's vertical levels by 0.4 eV, and formation energies in both HSE06 and r²SCAN by 0.2, apart from two sites in Si₃N₄. Where we compared them, HSE06's gaps of such cells lay from about 1.5 eV under measured ones (SiO₂ and AlN) to about 1 over (Nb₂O₅), so whether a level near an edge is in a real film's gap isn't settled.", "check_against_measurements": "In HSE06, eleven vertical levels in amorphous oxides were 0.9 eV from measured absorption, photoemission and detrapping energies (root mean square), which misses our bar of 0.6, though an absorption also has the attraction that these leave out. The error in a change was 1.2 eV, against 2.1 for predicting none. HSE06's thermodynamic levels in two silicate glasses failed against redox potentials in melts: under 80% of pairs were in order, and changes were worse than predicting none. A melt compensates each charge and these cells don't, and the errors follow the defect's charge, by about 1 eV for each unit.", "definitions": "A level is the Fermi level at which two relaxed charges are equal in energy, whatever barrier lies between them. A vertical level keeps the atoms of its first charge, and has no attraction between electron and hole. Each method's edges are its own highest filled and lowest empty levels of the same cell with nothing added. They can be tail states, and they and the film's own traps can lie on the miscoordinated atoms that a fast quench leaves. U is the level at which a charge gains an electron less that at which it loses one. It is given only at sites where every carrier is on or beside the defect, and the spin on the Na changes in both steps with no bond between anions made or broken, so its mean needn't be the difference of the mean levels. A carrier counts as spread if under about half of it lies in a sphere of 15 atoms' volume. So small a cell can't hold a shallow, hydrogen-like state. A state with no unpaired electron is spin-restricted. Each method has its own state of each charge, which is the lowest that it found, except that one with a spread carrier has to be 0.7 eV lower to count, and one with a carrier trapped elsewhere 0.5 eV. Charges that weren't tried can be lower, as the film itself can trap further carriers. A bond is any contact within 0.45 Å of the covalent radii's sum that no third atom bridges at over 80°. Formation energies have the Fermi level at the method's own valence edge, and exchange atoms with bcc Na and fcc Al. They leave out what the glass itself gained, where undoing the defect shows a gain. If the Na held all the change, its formal valence would be the charge plus 3. An atom's spin or share is that in its Voronoi cell.", "charges_tried": ["0", "−1", "−2"], "site": "3 of 6", "place_angstrom": [3.46, 5.35, 4.43], "bonds_of_the_Al_that_was_there_in_r2scan": "O at 1.73, O at 1.76, O at 1.79, O at 1.82 Å", "the_host_cells_atoms_by_number_of_bonds_in_r2scan": {"Al": {"4": 24, "5": 19, "6": 1}, "O": {"2": 4, "3": 59, "4": 3}}, "structure_before_relaxing_made_from_the_r2scan_host": {"lattice_angstrom": [[10.36, -0.039, 0.271], [-0.034, 10.699, -0.003], [0.277, 0.0, 10.578]], "positions_angstrom": {"Al1": [6.64, 3.49, 2.89], "Al2": [4.87, 0.6, 7.61], "Al3": [2.27, 4.06, 1.76], "Al4": [3.29, 3.56, 9.6], "Al5": [0.26, 8.84, 6.88], "Al6": [3.86, 2.22, 3.16], "Al7": [3.17, 7.87, 3.93], "Al8": [5.97, -0.2, 2.23], "Al9": [10.06, 8.43, 10.14], "Al10": [8.07, 2.17, 9.55], "Al11": [4.71, -0.04, 4.65], "Al12": [8.14, 10.13, 8.16], "Al13": [0.46, 6.26, 5.13], "Al14": [5.37, 5.02, 0.51], "Al15": [1.55, 4.8, 7.58], "Al16": [7.13, 4.72, 5.48], "Al17": [10.1, 0.79, 10.67], "Al18": [1.89, 7.46, 0.78], "Al19": [8.29, 7.27, 4.02], "Al20": [7.85, 9.95, 4.78], "Al21": [5.95, 6.98, 3.01], "Al22": [2.87, 0.37, 9.79], "Al23": [0.23, 5.87, 2.11], "Al24": [1.54, 1.74, 7.71], "Al25": [4.91, 2.13, 0.48], "Al26": [2.73, 7.64, 8.69], "Al27": [7.89, 6.03, 0.9], "Al28": [6.01, 8.45, 6.64], "Al29": [8.56, 1.35, 2.71], "Al30": [9.77, 3.57, 4.16], "Al31": [2.48, 9.98, 6.29], "Al32": [5.62, 10.11, 9.77], "Al33": [0.95, 1.42, 2.79], "Al34": [4.57, 7.96, 0.97], "Al35": [2.71, 10.08, 2.18], "Al36": [9.54, 3.67, 7.27], "Al37": [4.51, 5.61, 7.4], "Al38": [10.14, 9.27, 2.44], "Al39": [4.81, 3.06, 5.75], "Al40": [7.15, 7.49, 9.43], "Al41": [9.93, 0.85, 5.75], "Al42": [10.46, 4.06, 10.46], "Al43": [6.22, 3.58, 8.28], "O44": [9.73, 6.1, 3.99], "O45": [8.01, 3.18, 8.09], "O46": [0.76, 10.31, 5.93], "O47": [9.71, 9.16, 8.56], "O48": [5.12, 10.07, 6.33], "O49": [7.03, 6.0, 4.34], "O50": [5.39, 2.39, 2.24], "O51": [5.5, 8.72, 2.36], "O52": [8.98, 8.91, 3.73], "O53": [2.1, 6.56, 4.51], "O54": [1.24, 0.91, 9.28], "O55": [1.8, 3.81, 10.6], "O56": [6.08, 3.57, 4.6], "O57": [1.96, 5.85, 1.54], "O58": [8.75, 4.0, 5.64], "O59": [3.99, 3.88, 0.65], "O60": [2.33, 10.07, 0.54], "O61": [8.89, 0.64, 4.27], "O62": [9.52, 5.29, 1.0], "O63": [4.83, 7.33, 7.3], "O64": [8.72, 0.54, 9.47], "O65": [9.81, 9.76, 0.74], "O66": [3.24, 9.4, 4.8], "O67": [7.5, 0.5, 1.72], "O68": [6.82, 5.84, 10.0], "O69": [4.52, 6.76, 4.11], "O70": [0.61, 4.18, 2.72], "O71": [6.48, 0.24, 8.48], "O72": [6.27, 4.9, 6.99], "O73": [6.35, -0.06, 4.04], "O74": [3.4, 4.04, 3.31], "O75": [10.36, 2.04, 7.15], "O76": [5.26, 6.37, 12.15], "O77": [8.5, 10.51, 6.46], "O78": [2.94, 0.8, 7.09], "O79": [3.82, 1.87, 9.85], "O80": [7.62, 7.09, 2.31], "O81": [2.41, 2.12, 2.14], "O82": [4.13, 1.72, 4.85], "O83": [1.13, 10.33, 2.92], "O84": [2.72, 6.01, 7.96], "O85": [10.08, 7.45, 6.29], "O86": [6.79, 4.61, 1.56], "O87": [3.88, 4.59, 5.97], "O88": [6.04, 8.53, 10.32], "O89": [5.19, 0.34, 0.63], "O90": [4.09, 0.24, 2.92], "O91": [7.08, 8.35, 5.21], "O92": [0.41, 2.14, 4.32], "O93": [2.04, 8.68, 7.39], "O94": [2.98, 8.29, 2.2], "O95": [10.09, 1.34, 1.84], "O96": [8.33, 3.04, 3.17], "O97": [6.45, 2.78, 9.97], "O98": [4.09, 10.17, 8.88], "O99": [7.21, 8.49, 7.98], "O100": [10.36, 4.52, 8.72], "O101": [8.67, 7.4, 10.3], "O102": [3.35, 7.56, -0.3], "O103": [0.7, 4.76, 6.04], "O104": [5.34, 2.32, 7.24], "O105": [2.33, 3.29, 8.04], "O106": [1.25, 7.65, 9.76], "O107": [4.68, 4.48, 8.83], "O108": [9.48, 2.62, 10.47], "O109": [10.73, 7.66, 2.03], "Na110": [3.46, 5.35, 4.43]}}, "gap_in_hse06_ev": 5.53, "gap_in_r2scan_ev": 4.41, "levels": [{"charges": "0/−1", "above_valence_edge_in_hse06_ev": 1.44, "below_conduction_edge_in_hse06_ev": 4.09, "above_valence_edge_in_r2scan_ev": 0.38, "notes_on_hse06": ["Here a carrier lies mainly on the film's atoms beyond the defect's first neighbours at charge 0, in a trap that the film has anyway or that the defect made."]}, {"charges": "−1/−2", "above_valence_edge_in_hse06_ev": 1.4, "below_conduction_edge_in_hse06_ev": 4.12, "above_valence_edge_in_r2scan_ev": 0.98, "notes_on_hse06": ["Here the spin changes on the atoms beside the Na, and hardly on the Na itself."]}, {"charges": "0/−2", "above_valence_edge_in_hse06_ev": 1.42, "below_conduction_edge_in_hse06_ev": 4.1, "above_valence_edge_in_r2scan_ev": 0.68, "notes_on_hse06": ["Here a carrier lies mainly on the film's atoms beyond the defect's first neighbours at charge 0, in a trap that the film has anyway or that the defect made."]}], "vertical_levels": [{"from_charge": "−1", "to_charge": "−2", "above_valence_edge_in_hse06_ev": 3.08, "below_conduction_edge_in_hse06_ev": 2.44}], "states_in_hse06": [{"charge": "0", "unpaired_electrons": 2, "carriers": "some trapped elsewhere in the film", "lowest_of_the_charges_tried_at_fermi_levels": "below 1.42 eV", "formation_energy_in_r2scan_ev": 7.15, "bonds_of_the_added_Na": "O at 2.17, O at 2.20, O at 2.26, O at 2.27 Å", "atoms_with_most_spin": [{"atom": "O80", "spin": 0.83, "from_the_added_atom_angstrom": 4.6, "bonds": "Al at 1.82, Al at 1.88 Å"}, {"atom": "O74", "spin": 0.83, "from_the_added_atom_angstrom": 2.2, "bonds": "Al at 1.85, Al at 1.88, Na at 2.17 Å"}], "unpaired_electrons_tried_in_either_method": [0, 2], "starts": {"HSE06": 4, "r²SCAN": 18}, "largest_force_ev_per_angstrom": 0.018, "relaxed_positions_of_atoms_that_moved_over_0.15_angstrom": {"Al3": [2.25, 4.3, 1.56], "Al6": [3.86, 1.96, 3.11], "Al7": [3.27, 8.05, 4.02], "Al13": [0.63, 6.31, 5.04], "Al14": [5.34, 5.14, 0.68], "Al15": [1.85, 4.64, 7.25], "Al18": [1.92, 7.72, 0.78], "Al19": [8.58, 7.35, 4.67], "Al21": [6.09, 7.23, 3.2], "Al27": [7.91, 5.9, 0.75], "Al30": [9.88, 3.76, 4.19], "Al33": [0.83, 1.27, 2.89], "Al35": [2.67, 10.24, 2.21], "Al42": [10.53, 4.08, 10.29], "O49": [7.22, 6.14, 4.38], "O51": [5.83, 8.76, 2.25], "O53": [2.09, 6.95, 4.52], "O56": [5.96, 3.74, 4.53], "O57": [1.96, 6.02, 1.47], "O59": [3.95, 4.04, 0.65], "O60": [2.25, 9.91, 0.56], "O63": [4.79, 7.3, 7.45], "O66": [3.17, 9.64, 4.78], "O67": [7.43, 0.79, 1.77], "O69": [4.84, 7.44, 4.43], "O74": [3.24, 3.73, 3.02], "O76": [5.27, 6.41, 12.44], "O79": [3.78, 1.87, 10.01], "O80": [7.66, 6.94, 2.23], "O81": [2.43, 1.46, 2.24], "O83": [1.01, 10.19, 2.95], "O85": [9.89, 7.46, 6.06], "O87": [3.67, 4.46, 6.18], "O90": [4.3, 0.12, 2.92], "O91": [7.23, 8.39, 5.44], "O93": [1.98, 8.57, 7.29], "O94": [3.14, 8.42, 2.25], "O100": [10.51, 4.52, 8.55], "O103": [0.78, 4.76, 5.85], "Na110": [3.77, 5.46, 4.22]}}, {"charge": "−1", "unpaired_electrons": 1, "carriers": "on or beside the defect", "formation_energy_in_r2scan_ev": 7.52, "correction_included_in_hse06_ev": 0.27, "bonds_of_the_added_Na": "O at 2.15, O at 2.15, O at 2.21, O at 2.23 Å", "atoms_with_most_spin": [{"atom": "O74", "spin": 0.82, "from_the_added_atom_angstrom": 2.1, "bonds": "Al at 1.86, Al at 1.88, Na at 2.15 Å"}], "other_minima": [{"uncorrected_energy_over_this_in_hse06_ev": -0.38, "unpaired_electrons": 1, "carriers": "some trapped elsewhere in the film"}, {"uncorrected_energy_over_this_in_hse06_ev": -0.28, "unpaired_electrons": 1, "carriers": "some trapped elsewhere in the film"}], "unpaired_electrons_tried_in_either_method": [1], "starts": {"HSE06": 3, "r²SCAN": 11}, "largest_force_ev_per_angstrom": 0.032, "relaxed_positions_of_atoms_that_moved_over_0.15_angstrom": {"Al3": [2.28, 4.27, 1.56], "Al6": [3.88, 1.98, 3.14], "Al7": [3.22, 8.07, 3.91], "Al13": [0.54, 6.39, 5.05], "Al15": [1.84, 4.64, 7.15], "Al18": [1.91, 7.68, 0.77], "Al21": [5.97, 7.19, 3.03], "Al29": [8.6, 1.5, 2.77], "Al30": [9.99, 3.8, 4.31], "Al35": [2.7, 10.29, 2.13], "Al42": [10.49, 4.14, 10.28], "O51": [5.7, 8.8, 2.16], "O53": [1.96, 7.06, 4.41], "O57": [1.98, 6.0, 1.46], "O66": [3.21, 9.61, 4.78], "O67": [7.45, 0.8, 1.75], "O69": [4.72, 7.33, 4.24], "O70": [0.75, 4.19, 2.64], "O74": [3.27, 3.76, 3.05], "O79": [3.75, 1.9, 9.98], "O81": [2.46, 1.54, 2.19], "O87": [3.69, 4.42, 6.19], "O90": [4.29, 0.16, 2.91], "O94": [3.08, 8.45, 2.15], "O96": [8.39, 3.17, 3.3], "O100": [10.48, 4.51, 8.49], "O103": [0.89, 4.76, 5.65], "Na110": [3.52, 5.48, 4.32]}}, {"charge": "−2", "unpaired_electrons": 0, "lowest_of_the_charges_tried_at_fermi_levels": "above 1.42 eV", "formation_energy_in_r2scan_ev": 8.51, "correction_included_in_hse06_ev": 0.94, "bonds_of_the_added_Na": "O at 2.08, O at 2.18, O at 2.23, O at 2.25 Å", "unpaired_electrons_tried_in_either_method": [0], "starts": {"HSE06": 2, "r²SCAN": 7}, "largest_force_ev_per_angstrom": 0.024, "relaxed_positions_of_atoms_that_moved_over_0.15_angstrom": {"Al3": [2.28, 4.22, 1.74], "Al6": [3.84, 2.08, 3.11], "Al7": [3.18, 8.02, 3.95], "Al15": [1.85, 4.67, 7.27], "Al18": [1.9, 7.62, 0.81], "Al21": [5.95, 7.16, 3.05], "Al35": [2.69, 10.28, 2.13], "Al42": [10.54, 4.12, 10.35], "O51": [5.67, 8.77, 2.18], "O53": [1.95, 6.98, 4.49], "O66": [3.18, 9.59, 4.8], "O69": [4.7, 7.31, 4.27], "O74": [3.23, 3.7, 3.12], "O81": [2.45, 1.49, 2.15], "O87": [3.67, 4.43, 6.22], "O90": [4.26, 0.13, 2.9], "O100": [10.53, 4.52, 8.59], "O103": [0.75, 4.76, 5.89], "Na110": [3.54, 5.41, 4.28]}}]}